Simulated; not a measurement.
{"formula": "YbCo2", "space_group": "Fd-3m", "property": "Bader charges", "method": {"name": "r²SCAN, with Bader's analysis of the density", "program": "our DFT code", "known_error": "In our tests on over 100 crystals, our DFT code's and VASP's mean charges of an element differed by 0.01 e in the median, and by about 0.3 e at most, in perchlorates, where our DFT code's match a calculation with all the electrons."}, "notes": ["A Bader charge is not an oxidation state: in a salt it's usually smaller, and in an alloy it also counts how the atoms share the space.", "Our own script averages the atoms' charges, and gives any maximum of the density on a bond between two like atoms of a non-metal or metalloid to those atoms.", "Electrons between the atoms, as in an electride, count as an atom's unless the density has a maximum there.", "The values leave out spin–orbit coupling.", "The remaining notes are on the crystal's structure and ground state.", "r²SCAN binds trivalent Yb too weakly, by about 0.6 eV for each Yb atom beyond its usual error, and divalent YbCl₂ by 0.4, in our tests against measurement. It also puts Yb's filled 4f levels too high, which narrows the gap of a compound of divalent Yb or closes it.", "r²SCAN can give a metal moments that are too large, or that the real one lacks, and can choose the wrong order."], "caution": "The crystal's structure or ground state is in some doubt; see the notes after the results.", "values": {"mean_charges_e": {"Yb": 1.21, "Co": -0.61}, "mean_basin_volumes_Å3": {"Yb": 14.5, "Co": 15.2}}, "structure": {"origin_choice": 2, "cell": {"a": 7.106}, "sites": [["Yb", "8a", 0.125, 0.125, 0.125], ["Co", "16d", 0.5, 0.5, 0.5]], "relaxed_in": "r²SCAN", "starting_structure": "a measured one from the Crystallography Open Database"}, "ground_state": {"method": "r²SCAN", "program": "our DFT code", "energy_above_hull_meV_per_atom": 0, "magnetic_order": "ferromagnetic"}, "notes_on_the_results": {"notes": ["The remaining notes are on the crystal's structure and ground state.", "Spin–orbit coupling takes the ground state's density of states at the Fermi level from 1.10 to 1.49 per eV per atom. So large a change may come from a sharp peak, and is then unreliable."]}, "run_times": {"this_property": ["Our DFT code, r²SCAN single point with Bader charges (6 atoms, 1,024 k-points, spin-polarised): 37 s on 4 vCPUs (AMD EPYC)."]}}